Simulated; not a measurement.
{"formula": "InGa3P4", "space_group": "P-43m", "property": "a calculation that gave no result", "of": {"calculation": "a search for hops in a learned potential", "settings": {"ion": "P", "by": "interstitial"}}, "method": {"name": "a search for hops in a learned potential, for the crystal as relaxed in r²SCAN", "program": "UPET 0.3.1, and the DFT code"}, "notes": ["The remaining notes are on the crystal's structure and ground state.", "The gap in r²SCAN is typically 20 to 30% too narrow, by our tests."], "structure": {"cell": {"a": 5.566}, "sites": [["In", "1a", 0, 0, 0], ["Ga", "3c", 0, 0.5, 0.5], ["P", "4e", 0.2602, 0.2602, 0.2602]], "relaxed_in": "r²SCAN", "starting_structure": "an ordered model of a disordered alloy, made by putting other elements into a structure from the Materials Project or the Crystallography Open Database and relaxing it with the learned potential PET-OMat"}, "ground_state": {"method": "r²SCAN", "program": "dft", "energy_above_hull_meV_per_atom": 25, "magnetic_order": "none"}, "notes_on_the_results": {"notes": ["No barrier is given for interstitial P, since the search in the learned potential failed to reach the saddle of a hop that may decide the barrier, and a second search, in PET-OMat, gave no sound path either. So DFT had no sound path to calculate. The search ran in the learned potential PET-MAD, in a supercell of 64 atoms that repeats every 11.1 Å, with the crystal's lattice held. The interstitial and its saddles were then relaxed again in a cell of 256 atoms (19.3 Å), whose energies are given. The potential has no notion of charge. The interstitial can rest in several forms. Form A is at (0.20, 0.40, 0.60), with 1 Ga at 2.22 Å, 2 more Ga at 3.04 Å, 1 In at 3.22 Å and 2 P at 2.20 Å. Form B, which is 0.55 eV higher, is a pair of P atoms 2.12 Å apart that share one P site. Energies are counted from the interstitial's lowest form. The interstitial's lowest hops are one from form A to form A, of 1.53 Å along ⟨110⟩, with its saddle at 0.53 eV; one from form A to form B, in which 2 atoms move together, by 1.71 and 1.15 Å, at 0.93 eV; one from form B to form B, of 1.69 Å along ⟨110⟩, at 0.96 eV; one from form A to form B, in which 2 atoms move together, by 2.34 and 1.15 Å, at 1.14 eV; one from form A to form B, in which 2 atoms move together, by 2.20 and 1.15 Å, at 1.21 eV. Of 23 candidate hops, 11 were followed to a saddle, and 2 of those proved to be several hops in a row. As the potential relaxes them, without DFT, the hops that it followed to a saddle cross the crystal in all three directions at 1.21 eV, which is at best an upper limit. That figure doesn't count as a value. Halfway along, and roughly relaxed by the potential in the smaller cell, 2 hops whose saddles weren't reached lie at 0.26 eV (though its saddle is probably over 0.45) and 0.62 eV. The search broke down there, so that is no result. Their bands had their highest images at 2.21 eV and 21.84 eV when given up, which is no result either. The search was then repeated with PET-OMat as the potential. As the potential relaxes them, without DFT, the hops that it followed to a saddle cross the crystal in all three directions at 1.00 eV, which is at best an upper limit. That figure doesn't count as a value. Halfway along, and roughly relaxed by the potential in the smaller cell, 2 hops whose saddles weren't reached lie at 0.65 eV and 0.76 eV. The search broke down there, so that is no result. Their bands had their highest images at 1.58 eV and 15.56 eV when given up, which is no result either. Every barrier, place, length and energy here, but the perfect crystal's, comes from structures that the learned potential relaxed and DFT didn't. Fixed settings of the search for hops, unless a run says otherwise: BFGS relaxes the defect's forms to 0.015 eV/Å or for 150 steps, whichever comes first. A band starts with 5 to 9 images between its ends, and has springs of 1 eV/Å² and the improved tangent. FIRE moves it to 0.3 eV/Å or for 25 steps, and then, with its top image climbing and looser limits for the others, to 0.04 eV/Å or for 80 steps. A band that passes a resting place is split there. A top image that hasn't settled is then moved on its own, by BFGS. A hop is given up if its ends relax to other places, if over 0.12 eV/Å is left on its top image, or if an atom jumps over 2.2 Å between images. In a larger cell BFGS relaxes each form and saddle to 0.01 eV/Å or for 110 steps, with a saddle kept from moving along its band. Any band still running 120 minutes into the search is stopped, and so is any relaxation at 180 minutes. Within one search, any second potential only recalculates the energies, with no atom moved, and its figures aren't given here."]}, "run_times": {"this_calculation": ["The learned potential PET-MAD, relaxations and nudged elastic bands for an interstitial's hops (65 atoms, at least 11 paths, minima and saddles relaxed again with 257 atoms): 42 min on 16 vCPUs (AMD EPYC).", "The learned potential PET-OMat, relaxations and nudged elastic bands for an interstitial's hops (65 atoms, at least 6 paths, minima and saddles relaxed again with 257 atoms): 18 min on 16 vCPUs (Intel Xeon).", "Together these used 16 vCPU-hours."]}}